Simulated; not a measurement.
{"formula": "CoMnAsO6", "space_group": "C2/c", "property": "Bader charges", "method": {"name": "r²SCAN+U (U = 2.3 eV on Co and 1.7 eV on Mn), with Bader's analysis of the density", "program": "our DFT code", "known_error": "In our tests on over 100 crystals, our DFT code's and VASP's mean charges of an element differed by 0.01 e in the median, and by about 0.3 e at most, in perchlorates, where our DFT code's match a calculation with all the electrons."}, "notes": ["A Bader charge is not an oxidation state: in a salt it's usually smaller, and in an alloy it also counts how the atoms share the space.", "Our own script averages the atoms' charges, and gives any maximum of the density on a bond between two like atoms of a non-metal or metalloid to those atoms.", "The remaining notes are on the crystal's structure and ground state.", "The crystal's structure is within 0.1 Å of space group P-31c.", "In our tests on oxides, the gap in r²SCAN with a U missed measured ones by 0.5 eV on average, and was about as often too wide as too narrow.", "r²SCAN+U can choose the wrong magnetic order, or give one to a crystal that really has none.", "With a U, an order of the d orbitals can distort a crystal far more than it really does."], "values": {"mean_charges_e": {"Co": 1.81, "Mn": 2.02, "As": 2.89, "O": -1.12}, "mean_basin_volumes_Å3": {"Co": 8.0, "Mn": 6.5, "As": 5.7, "O": 10.9}}, "structure": {"cell": {"a": 4.759, "b": 8.341, "c": 8.634, "beta": 90.55}, "sites": [["Co", "4a", 0, 0, 0], ["Mn", "4e", 0, 0.3359, 0.25], ["As", "4e", 0, 0.6687, 0.25], ["O", "8f", 0.1525, 0.494, 0.8672], ["O", "8f", 0.171, 0.1767, 0.8669], ["O", "8f", 0.1829, 0.1746, 0.3659]], "relaxed_in": "r²SCAN+U (U = 2.3 eV on Co and 1.7 eV on Mn)", "starting_structure": "a calculated one from the Alexandria database"}, "ground_state": {"method": "r²SCAN+U", "program": "our DFT code", "energy_above_hull_meV_per_atom": 52, "magnetic_order": "antiferromagnetic", "kind_of_order_is_decided_in_this_method": false}, "notes_on_the_results": {"notes": ["The remaining notes are on the crystal's structure and ground state.", "The crystal's relaxation began in space group P-31c with 18 atoms in the primitive cell, and didn't keep that symmetry."]}, "run_times": {"this_property": ["Our DFT code, r²SCAN+U single point with Bader charges (36 atoms, 128 k-points, spin-polarised): 61 s on 16 vCPUs (AMD EPYC)."]}}